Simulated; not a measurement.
{"formula": "Mn3O4", "space_group": "I4_1/a", "property": "altermagnetism and spin splitting", "method": {"name": "r²SCAN+U (U = 1.7 eV on Mn)", "program": "dft", "known_error": "Its classing of a given order agreed with a second analysis for all 137 antiferromagnets in our tests, so it is as sure as the calculated order and structure."}, "notes": ["These values belong to the calculated collinear order, which may well not be the real one, and another order would have others.", "The remaining notes are on the crystal's structure and ground state.", "In our tests on oxides, the gap in r²SCAN with a U missed measured ones by 0.5 eV on average, and was about as often too wide as too narrow.", "r²SCAN+U can choose the wrong magnetic order, or give one to a crystal that really has none."], "caution": "The crystal's structure or ground state is in some doubt; see the notes after the results.", "values": {"is_altermagnet": false, "largest_spin_moment_within_a_sphere_μB": 4.04, "best_other_order_less_best_altermagnet_meV_per_magnetic_atom": -3.5}, "measured": ["Measured on Mn3O4 (hausmannite, I41/amd): ordered moment 3.25 μB (for Mn, 4.7 K, octahedral B' site).", "Measured on Mn3O4 (hausmannite, I41/amd): ordered moment 3.64 μB (for Mn, 4.7 K, octahedral B site).", "Measured on Mn3O4 (hausmannite, I41/amd): ordered moment 4.34 μB (for Mn, 4.7 K, tetrahedral A site)."], "structure": {"origin_choice": 2, "cell": {"a": 6.148, "c": 8.298}, "sites": [["Mn", "4a", 0, 0.25, 0.125], ["Mn", "8d", 0, 0, 0.5], ["O", "16f", 0.0338, 0.0192, 0.7317]], "relaxed_in": "r²SCAN+U (U = 1.7 eV on Mn)", "starting_structure": "a guess, made by putting other elements into another crystal's structure, and relaxing or resizing it with learned potentials"}, "ground_state": {"method": "r²SCAN+U", "program": "dft", "energy_above_hull_meV_per_atom": 13, "magnetic_order": "antiferromagnetic"}, "notes_on_the_results": {"notes": ["In the calculated order, spins are opposed in half of the Mn2–Mn2 pairs at 3.00 Å and in 3/4 at 3.07 Å. An element's sites are numbered as they come in the structure. The real crystal's pattern can be another.", "It isn't an altermagnet, since a translation takes one spin's atoms to the other's, which makes the two spins' bands the same at every k-point. Of the orders that were searched, the best altermagnet lies 3.5 meV per Mn higher. That compares the best order of each sort on the structure and k-points of the search's rougher runs, and so leaves out what each gains by relaxing.", "The remaining notes are on the crystal's structure and ground state.", "The crystal lies 13 meV per atom above another structure of this formula, a measured one (COD 9001963) in space group I4_1/amd.", "In its magnetic order, a distortion shifts atoms by up to 0.01 Å, which is averaged out in the structure that is given."]}}